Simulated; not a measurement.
{"formula": "La5Co2Cu2", "space_group": "Ima2", "property": "magnetic ordering temperature, exchange couplings and magnons", "method": {"name": "r²SCAN linear response, with a classical Monte Carlo", "program": "The DFT code and UppASD 6.0.2"}, "notes": ["The spins are turned slightly, with all the electrons free to relax, and the energy is mapped on E = −Σ J e·e over pairs of unit vectors, so a positive J favours parallel spins.", "The response is on a k-mesh of 243 points, with 192 empty bands and a smearing of 0.1 eV.", "The Curie–Weiss temperature is much rougher than an ordering temperature, and can have the wrong sign where couplings compete.", "A coupling's neighbours are the number of such pairs that an atom of its first site has, on average.", "The remaining notes are on the crystal's structure and ground state.", "r²SCAN puts the magnetic metals Cr, Fe and Co too low in energy beside many of their compounds, so one that has been made can seem unstable, most of all where that element is among its competing phases."], "caution": "Some of these results are doubtful; see the notes after them.", "values": {"neel_temperature_K": 19, "mean_field_temperature_K": 44, "curie_weiss_temperature_K": 20, "model_keeps_the_order": true, "magnon_bandwidth_meV": 98, "fastest_magnon_speed_km_per_s": null, "slowest_magnon_speed_km_per_s": null, "mean_spins_within_spheres_μB": {"Co": 0.4}, "chief_couplings": [{"pair": "Co–Co", "distance_Å": 2.4, "neighbours": 1, "spins": "parallel", "J_meV": 7.74}, {"pair": "Co–Co", "distance_Å": 4.85, "neighbours": 2, "spins": "opposed", "J_meV": -0.36}, {"pair": "Co–Co", "distance_Å": 5.34, "neighbours": 2, "spins": "opposed", "J_meV": -0.33}, {"pair": "Co–Co", "distance_Å": 5.61, "neighbours": 2, "spins": "opposed", "J_meV": -0.3}, {"pair": "Co–Co", "distance_Å": 5.61, "neighbours": 2, "spins": "opposed", "J_meV": -0.16}, {"pair": "Co–Co", "distance_Å": 6.35, "neighbours": 1, "spins": "opposed", "J_meV": -0.68}, {"pair": "Co–Co", "distance_Å": 7.38, "neighbours": 2, "spins": "parallel", "J_meV": 0.15}]}, "structure": {"cell": {"a": 17.453, "b": 7.379, "c": 7.006}, "sites": [["La", "4b", 0.25, 0.1127, 0], ["La", "8c", 0.0732, 0.1778, 0.2848], ["La", "8c", 0.1421, 0.7002, 0.2117], ["Co", "8c", 0.068, 0.523, 0.4541], ["Cu", "4a", 0, 0, 0.6324], ["Cu", "4b", 0.25, 0.5026, 0.9324]], "relaxed_in": "r²SCAN", "starting_structure": "a calculated one from the Alexandria database"}, "ground_state": {"method": "r²SCAN", "program": "dft", "energy_above_hull_meV_per_atom": 118, "magnetic_order": "antiferromagnetic", "kind_of_order_is_decided_in_this_method": false}, "notes_on_the_results": {"notes": ["In this calculation it is a metal.", "All of one atom's couplings add up to: Co +11.4 meV. In such a sum each counts as positive where it favours this order. The model fades them out between 7 and 14 Å, and each sum is of the faded ones, though the chief couplings are given whole. In the model, parallel spins lie 3.1 meV per spin above this order, with the structure held.", "In the model this order is stable against every small turn, so no spiral, canting or other order lies lower.", "Moments this small change their size as they turn, which the model leaves out, so the temperatures may be wrong by a factor of two or more.", "The magnons are from linear spin-wave theory without anisotropy. The higher magnons would be broadened by the electrons' spin flips. The model holds these small moments at a fixed size, so its magnons may be far off.", "With all its spins parallel, the crystal lies 0.6 meV per spin above this order in r²SCAN, which is far less than in the model. The long magnons' speed rests on that energy, so the model's, 6.9 to 11 km/s, isn't given as a value.", "The remaining notes are on the crystal's structure and ground state.", "The magnetic order is undecided, since the lowest states are too close to rank with confidence. DFT often gives a metal weak moments that the real one lacks, so this one's may not be real."]}, "run_times": {"this_property": ["r²SCAN single point (18 atoms, 32 k-points, spin-polarised, light settings): 17 s on 16 vCPUs (AMD EPYC).", "r²SCAN single point with exchange couplings (18 atoms, 243 k-points, spin-polarised): 1.8 h on 32 vCPUs (Intel Xeon).", "UppASD, classical Heisenberg Monte Carlo temperature scan with the model's ground state and spin waves (4 spins and 194 couplings per cell, supercells of some thousands of spins): 26 s on 16 vCPUs (AMD EPYC).", "Together these used 57 vCPU-hours."]}}